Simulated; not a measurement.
{"formula": "Co3RhPt4", "space_group": "Pmma", "property": "band gap", "method": {"name": "HSE06, without phonons or spin–orbit coupling", "program": "dft", "known_error": "In our tests HSE06 closed several narrow gaps, of up to 0.3 eV, and an optical one of 0.75 eV. A zero can also be false where the real crystal has a lower symmetry."}, "notes": ["The remaining notes are on the crystal's structure and ground state.", "r²SCAN puts the magnetic metals Cr, Fe and Co too low in energy beside many of their compounds, so one that has been made can seem unstable, most of all where that element is among its competing phases.", "The magnetic orders were compared without spin–orbit coupling, which is strong on Rh, and can change which is lowest.", "r²SCAN can give a metal moments that are too large, or that the real one lacks, and can choose the wrong order."], "structure": {"cell": {"a": 8.767, "b": 5.369, "c": 4.682}, "sites": [["Co", "2a", 0, 0, 0], ["Co", "2e", 0.25, 0, 0.3248], ["Co", "2f", 0.25, 0.5, 0.3234], ["Rh", "2b", 0, 0.5, 0], ["Pt", "4h", 0, 0.2463, 0.5], ["Pt", "4k", 0.25, 0.2497, 0.8349]], "relaxed_in": "r²SCAN", "starting_structure": "a calculated one from the Alexandria database"}, "values": {"band_gap_eV": 0.0}, "ground_state": {"method": "r²SCAN", "program": "dft", "energy_above_hull_meV_per_atom": 26, "band_gap_eV": 0.0, "band_gap_with_spin_orbit_eV": 0.0, "magnetic_order": "ferromagnetic"}, "notes_on_the_results": {"notes": ["Neither spin has a gap at the Fermi level in HSE06."]}, "run_times": {"this_property": ["HSE06 single point with band energies (16 atoms, 90 k-points, bands at 15 k-points, spin-polarised): 5.6 min on 16 vCPUs (Intel Xeon).", "HSE06 single point (16 atoms, 90 k-points, spin-polarised): 5.0 min on 16 vCPUs (Intel Xeon).", "Together these used 2.8 vCPU-hours."]}}